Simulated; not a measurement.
{"formula": "KY2CuS4", "space_group": "Cmcm", "property": "surface energy and band edges", "of": {"face": "(1 0 0)", "termination": "KY2CuS4, with KY2CuS4 at 1.98 Å beneath it as cut"}, "method": {"name": "r²SCAN on a slab, with HSE06 for the band edges that are marked so", "program": "dft", "known_error": "In our tests on ten faces, ionisation energies were on average 0.4 eV off in HSE06 and 0.8 in r²SCAN, and up to 1.1 and 1.7 too low (MgO), and seven faces' affinities 0.3 and 0.4 eV off on average, and up to 0.9 and 1.2; the surface energy is untested."}, "notes": ["The slab is bare and stoichiometric. A learned potential (PET-OMat) chose its cut and starting positions, from which r²SCAN relaxed it, with its middle held. A reconstruction may have been missed.", "The remaining notes are on the crystal's structure and ground state.", "r²SCAN puts Cu's and Ag's filled d levels too high, so such a compound's gap is typically 0.6 to 1.1 eV too narrow, and can close."], "values": {"surface_energy_J_per_m2": 0.86, "ionisation_energy_eV": 4.44, "electron_affinity_eV": 3.25, "ionisation_energy_hse06_eV": 5.03, "electron_affinity_hse06_eV": 3.09, "gap_at_face_eV": 1.19, "tensile_surface_stress_averaged_over_directions_N_per_m": 0.3, "outer_atoms_move_out_from_slab_middle_A": {"S": {"least": -0.17, "greatest": 0.3}, "K": 0.13, "Cu": -0.35, "Y": -0.28}}, "structure": {"cell": {"a": 3.951, "b": 13.459, "c": 13.687}, "sites": [["K", "4c", 0, 0.1089, 0.25], ["Y", "8f", 0, 0.3655, 0.0627], ["Cu", "4c", 0, 0.8371, 0.25], ["S", "4a", 0, 0, 0], ["S", "4c", 0, 0.4304, 0.25], ["S", "8f", 0, 0.2631, 0.6117]], "relaxed_in": "r²SCAN", "starting_structure": "a measured one from the Crystallography Open Database", "slab": {"atoms": 144, "thickness_A": 17.8, "surface_cell": {"a": 13.46, "b": 13.69, "gamma": 90.0}}}, "ground_state": {"method": "r²SCAN", "program": "dft", "energy_above_hull_meV_per_atom": 0, "magnetic_order": "none"}, "notes_on_the_results": {"notes": ["The cut breaks 8.7 Y–S (2.71 to 2.81 Å), 6.5 K–S (3.11 to 3.23 Å) and 2.2 Cu–S (2.34 Å) bonds per nm², besides 4.3 Y–Cu (3.26 Å) contacts, for the two new faces together."]}, "run_times": {"this_property": ["The learned potential PET-OMat, first guess at the structure, which DFT may not use (16 atoms): 11 s on 4 vCPUs (AMD EPYC).", "The learned potential PET-OMat, screening and relaxations of candidate slabs, 3 runs (at most 128 atoms): from 44 s (1 face) to 6.6 min (14 faces) on 16 vCPUs, summing to 8.3 min.", "r²SCAN single point, 11 runs: from 16 s (32 atoms, 18 k-points, cell with vacuum) to 90 s (144 atoms, 4 k-points, cell with vacuum) on 16 vCPUs, summing to 6.8 min.", "r²SCAN single point, 6 runs: from 8 s (16 atoms, 8 k-points, cell with vacuum) to 38 s (32 atoms, 10 k-points, cell with vacuum) on 4 vCPUs (AMD EPYC), summing to 2.2 min.", "r²SCAN relaxation in a fixed cell, 8 runs (cell with vacuum): from 10 s (16 atoms, 15 k-points, 5 steps) to 2.0 min (144 atoms, 4 k-points, 7 steps) on 16 vCPUs, summing to 7.0 min.", "r²SCAN single point with band energies, 4 runs (cell with vacuum): from 53 s (32 atoms, 18 k-points, bands at 32 k-points) to 2.9 min (144 atoms, 4 k-points, bands at 12 k-points) on 16 vCPUs (AMD EPYC), summing to 8.2 min.", "r²SCAN single point with band energies, 2 runs (16 atoms, bands at 1 k-point): 11 s (24 k-points) and 15 s (40 k-points) on 4 vCPUs (AMD EPYC).", "HSE06 single point, 5 runs: from 17 s (16 atoms, 8 k-points, cell with vacuum) to 1.9 min (32 atoms, 10 k-points, cell with vacuum) on 16 vCPUs (AMD EPYC), summing to 5.1 min.", "Together these used 9.6 vCPU-hours.", "These runs were for 4 cuts of its faces together."]}}